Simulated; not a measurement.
{"formula": "BiSbO4", "space_group": "C2/c", "property": "relaxed structure and ground state", "method": {"name": "r²SCAN+D4", "program": "dft", "in_general": "The crystal is relaxed with density functional theory in a plane-wave PAW code, using r²SCAN+D4, with spin. That is r²SCAN, a meta-GGA functional, with the D4 correction for dispersion forces. DFT starts from a learned potential's guess (PET-MAD or PET-OMat) where that lies near the starting structure, and from the starting structure too where the guess goes far. A few collinear magnetic orders are tried wherever a moment survives, and the relaxation keeps the starting symmetry unless such an order lowers it. All this is at 0 K, for perfectly ordered crystals, without zero-point energy, spin–orbit coupling or a Hubbard U. D4 adds an attraction between pairs of atoms, whose strength goes by their elements, their numbers of neighbours and their estimated charges, and a term for triples. For many elements the pairs' strength can change abruptly with the number of neighbours, which put steps of up to 40 meV per atom in the energies of their measured crystals as we scaled the cells. Such steps turned up with Be, Na, Mg, K, Ca, Cr, Mn, Fe, Co, Ni, Rb, Sr, Tc, Ru, Pd, In, Sn, Cs, Ba, Eu, Re, Os, Tl and Pb, though seldom with some of them. Smaller ones, of up to about 7 meV per atom, also turned up with some of the other elements, most often Mo and W.", "caveats": ["Spin–orbit coupling, which is left out, may narrow this gap. In our tests on 266 insulators with bismuth, pooled over methods from PBE and r²SCAN to hybrids and G₀W₀, it took 0.45 eV off the gap in the median, and up to 1.7."]}, "structure": {"cell": {"a": 12.02, "b": 4.905, "c": 5.472, "beta": 105.49}, "sites": [["Bi", "4e", 0, 0.2403, 0.25], ["Sb", "4c", 0.25, 0.25, 0], ["O", "8f", 0.096, 0.0929, 0.9619], ["O", "8f", 0.1877, 0.4536, 0.6762]], "relaxed_in": "r²SCAN+D4", "starting_structure": "a measured one from the Crystallography Open Database", "before_relaxation": {"space_group": "C2/c", "cell": {"a": 12.029, "b": 4.878, "c": 5.452, "beta": 105.29}, "sites": [["Bi", "4e", 0, 0.2375, 0.25], ["Sb", "4c", 0.25, 0.25, 0], ["O", "8f", 0.095, 0.091, 0.966], ["O", "8f", 0.188, 0.458, 0.678]]}}, "values": {"volume_Å3_per_atom": 12.95, "density_g_per_cm3": 8.43, "formation_energy_eV_per_atom": -1.576, "band_gap_eV": 3.47, "least_direct_gap_eV": 3.53, "magnetic_order": "none"}, "measured": ["Measured at 293 K: a = 12.029 Å, b = 4.878 Å, c = 5.452 Å and β = 105.29° (Acta Chemica Scandinavica, 1995; COD 1558107). The relaxed volume is 0.8% larger. In the measured cell, the relaxed fractional coordinates put every atom within 0.03 Å of its measured place."], "notes_on_the_results": {"notes": ["Relaxed BiSbO₄: space group C2/c, 12 atoms in the primitive cell, 12.95 Å³ per atom, 8.43 g/cm³", "Neighbours: Bi has 8 O (4 at 2.15 to 2.30 and 4 at 2.83 to 2.97 Å) [2 more O at 3.56 Å]. Sb has 6 O (2 at 1.96 and 4 at 2.00 Å) [SbO₆ octahedron, angles 83 to 97°]. O1 has 1 Sb at 1.96 Å and 2 Bi at 2.15 and 2.30 Å. O2 has 2 Sb at 2.00 Å (134° apart) and 2 Bi at 2.83 and 2.97 Å. The shortest Bi–Bi distance is 3.61 Å, Bi–Sb 3.62 Å and Sb–Sb 3.67 Å.", "Formation energy: −1.576 eV per atom, from rhombohedral Bi (space group R-3m), rhombohedral Sb (space group R-3m) and O₂ molecules.", "Magnetism: no moments survive from a start with parallel spins.", "Band gap (r²SCAN+D4): 3.47 eV, indirect, from Γ to the zone-boundary point k = (1, 0, 0). The least direct gap is 3.53 eV, at a point near k = (0.57, 0, 0.04). Spin–orbit coupling, which is left out, may narrow this gap. In our tests on 266 insulators with bismuth, pooled over methods from PBE and r²SCAN to hybrids and G₀W₀, it took 0.45 eV off the gap in the median, and up to 1.7. Here k is in the reciprocal axes of the conventional cell."]}, "run_times": {"this_calculation": ["r²SCAN+D4 single point, 2 runs (12 atoms): 18 s (60 k-points, spin-polarised) and 22 s (240 k-points) on 4 vCPUs (Intel Xeon).", "r²SCAN+D4 relaxation (12 atoms, 60 k-points, 7 steps): 22 s on 4 vCPUs (Intel Xeon).", "r²SCAN+D4 single point with band energies (12 atoms, 60 k-points, bands at 134 k-points): 11 s on 16 vCPUs (Intel Xeon).", "r²SCAN+D4 single point with band energies (12 atoms, 60 k-points, bands at 22 k-points): 9 s on 4 vCPUs (Intel Xeon).", "Together these used 7.7 vCPU-minutes."]}}